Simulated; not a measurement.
{"formula": "In2Cr3O8", "space_group": "C2/m", "property": "surface energy and work function", "of": {"face": "(0 0 1)", "termination": "half a plane of O, with half a plane of Cr at 0.37 Å, half a plane of O at 0.74 Å and In at 1.93 Å beneath it as cut"}, "method": {"name": "r²SCAN on a slab", "program": "dft", "known_error": "In our r²SCAN tests on four faces of Fe and Ni, work functions were 0.25 to 1.0 eV too low, and Fe's mean surface energy matched measurement; other magnets' are untested."}, "notes": ["The slab was started in the crystal's magnetic order, and no other was tried at the face.", "The surface stress is rough: in our test on one face of a metal, it went from 0.8 to 1.9 N/m with the mesh and the thickness.", "The moments are sizes, for each element's outermost atoms, however deep those lie. Each is within a sphere whose radius is about 0.4 of its atom's shortest bond, so a change in that bond at the face changes the value by that alone.", "The cut isn't flat, but goes round some atoms.", "The cut breaks 9.6 Cr–O (1.95 to 1.98 Å) and 6.4 In–O (2.12 to 2.25 Å) bonds per nm², for the two new faces together.", "The slab's atoms weren't shaken in DFT, so any distortion that orders the orbitals at the face may have been missed. In our tests with a U on six faces whose ions have a choice of orbitals, shaking lowered two surface energies, by 12 and 23%.", "The slab is bare and stoichiometric. A learned potential (PET-OMat) chose its cut and starting positions, from which r²SCAN relaxed it, with its middle held. A reconstruction may have been missed, and no other thickness was tried.", "The remaining notes are on the crystal's structure and ground state.", "Without a U, r²SCAN can turn an insulating oxide or halide with moments into a metal.", "r²SCAN can give a metal moments that are too large, or that the real one lacks, and can choose the wrong order."], "caution": "Some of these results are doubtful; see the notes after them.", "structure": {"cell": {"a": 10.593, "b": 5.884, "c": 4.932, "beta": 109.98}, "sites": [["In", "4i", 0.2769, 0, 0.8377], ["Cr", "2a", 0, 0, 0], ["Cr", "4h", 0, 0.2578, 0.5], ["O", "4i", 0.1048, 0, 0.417], ["O", "4i", 0.3987, 0, 0.5756], ["O", "8j", 0.1161, 0.2244, 0.9006]], "relaxed_in": "r²SCAN", "starting_structure": "a calculated one from the Alexandria database", "slab": {"atoms": 78, "thickness_A": 13.9, "surface_cell": {"a": 5.88, "b": 10.59, "gamma": 90.0}}}, "values": {"surface_energy_J_per_m2": 1.31, "work_function_eV": 5.52, "tensile_surface_stress_averaged_over_directions_N_per_m": 1.0, "outer_atoms_move_out_from_slab_middle_A": {"O": {"least": -0.21, "greatest": 0.12}}, "moment_within_spheres_of_topmost_atoms_μB": {"Cr": 1.96}, "their_moment_within_spheres_in_the_crystal_μB": {"Cr": 2.08}}, "ground_state": {"method": "r²SCAN", "program": "dft", "energy_above_hull_meV_per_atom": 21, "magnetic_order": "antiferromagnetic", "kind_of_order_is_decided_in_this_method": false}, "notes_on_the_results": {"notes": ["In r²SCAN+U (U = 1 eV on Cr) the crystal is a metal. Here it's relaxed and cut without the U, which our slabs keep only for closed shells, or for magnets with a clear gap. The slab's d or f electrons may still have settled in other orbitals than the crystal's, which isn't checked directly.", "The remaining notes are on the crystal's structure and ground state.", "The magnetic order is undecided, since the lowest states are too close to rank with confidence."]}, "run_times": {"this_property": ["The learned potential PET-OMat, first guess at the structure, which DFT may not use (26 atoms): 11 s on 4 vCPUs (AMD EPYC).", "The learned potential PET-OMat, screening and relaxations of candidate slabs, 5 runs: from 80 s (at most 96 atoms, 1 face) to 12 min (at most 156 atoms, 7 faces) on 16 vCPUs (AMD EPYC), summing to 21 min.", "r²SCAN relaxation in a fixed cell, 3 runs (spin-polarised, cell with vacuum, 6 steps): from 5.3 min (52 atoms, 56 k-points) to 7.8 min (78 atoms, 32 k-points) on 16 vCPUs (Intel Xeon), summing to 21 min.", "r²SCAN single point, 6 runs (spin-polarised): from 49 s (26 atoms, 770 k-points) to 14 min (78 atoms, 60 k-points, cell with vacuum) on 16 vCPUs, summing to 39 min.", "Together these used 22 vCPU-hours.", "These runs were for 3 cuts of its faces together."]}}